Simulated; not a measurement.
{"formula": "Ag5NpBr12", "space_group": "P-1", "property": "electric field gradients and quadrupole couplings", "method": {"name": "r²SCAN+rVV10", "program": "dft", "known_error": "In our tests on 74 crystals, none a known magnet or with a U, 83 quadrupole couplings lay typically 10% from the measured ones, but small ones can be far off, and in four salts with nearly degenerate d orbitals Fe's Mössbauer splittings were mostly 1.6 to 3 times too large."}, "notes": ["The gradients are for atoms at rest. Vzz is the tensor's principal value of largest size. A coupling is the size of eQVzz/h, for the isotope's tabulated quadrupole moment Q (Stone, IAEA, INDC(NDS)-0833, 2021). A site's number counts its element's sites in the structure's order.", "Spin–orbit coupling is left out, which can move the gradients at and beside Np. In our tests it moved some heavy elements' by next to nothing, and Bi's in Bi₂Se₃ by over half.", "The remaining notes are on the crystal's structure and ground state.", "A partly filled 5f shell has several states in r²SCAN, and a calculation can end in one that is up to 0.1 eV per atom above the lowest, with another gap and another ranking of the magnetic orders. An order of the 5f electrons can distort a crystal far more here than it really does: in our tests it strained a cubic one by 3.5%.", "The ground state's moments on neptunium are the spins alone, without the orbital moments that spin–orbit coupling brings. The real moments on neptunium, and their order, may be quite different, or they may vanish.", "r²SCAN puts the filled 5f levels of neptunium too high and the empty ones too low, so the real gap may be much wider than r²SCAN's, as it was by 1.5 to 2 eV in our tests of three dioxides.", "r²SCAN+rVV10 can choose the wrong magnetic order, or give one to a crystal that really has none."], "structure": {"cell": {"a": 6.728, "b": 6.73, "c": 12.739, "alpha": 83.05, "beta": 82.47, "gamma": 63.85}, "sites": [["Ag", "1a", 0, 0, 0], ["Ag", "2i", 0.1677, 0.6677, 0.5001], ["Ag", "2i", 0.3322, 0.3342, 0.0001], ["Np", "1f", 0.5, 0, 0.5], ["Br", "2i", 0.0704, 0.3043, 0.8748], ["Br", "2i", 0.148, 0.9796, 0.6336], ["Br", "2i", 0.206, 0.3372, 0.3697], ["Br", "2i", 0.2625, 0.0291, 0.1243], ["Br", "2i", 0.4038, 0.6371, 0.8755], ["Br", "2i", 0.4763, 0.3076, 0.6335]], "relaxed_in": "r²SCAN+rVV10", "starting_structure": "a calculated one from the Alexandria database"}, "values": {"sites": {"Ag1": {"Vzz_1e21_V_per_m2": -4.38, "asymmetry": 0.38}, "Ag2": {"Vzz_1e21_V_per_m2": 2.13, "asymmetry": 0.79}, "Ag3": {"Vzz_1e21_V_per_m2": -4.42, "asymmetry": 0.39}, "Np": {"Vzz_1e21_V_per_m2": null}, "Br1": {"Vzz_1e21_V_per_m2": -28.9, "asymmetry": 0.16, "Vzz_axis": "at 90° to its shortest bond (to Ag)", "isotope": "79Br", "quadrupole_coupling_size_MHz": 215, "highest_NQR_line_MHz": 108}, "Br2": {"Vzz_1e21_V_per_m2": 4.4, "asymmetry": 0.42, "Vzz_axis": "at 31° to its shortest bond (to Np)", "isotope": "79Br", "quadrupole_coupling_size_MHz": 32.9, "highest_NQR_line_MHz": 16.9}, "Br3": {"Vzz_1e21_V_per_m2": -3.99, "asymmetry": 0.74, "Vzz_axis": "at 90° to its shortest bond (to Np)", "isotope": "79Br", "quadrupole_coupling_size_MHz": 29.8, "highest_NQR_line_MHz": 16.2}, "Br4": {"Vzz_1e21_V_per_m2": -29.1, "asymmetry": 0.15, "Vzz_axis": "at 90° to its shortest bond (to Ag)", "isotope": "79Br", "quadrupole_coupling_size_MHz": 217, "highest_NQR_line_MHz": 109}, "Br5": {"Vzz_1e21_V_per_m2": -29.1, "asymmetry": 0.15, "Vzz_axis": "at 90° to its shortest bond (to Ag)", "isotope": "79Br", "quadrupole_coupling_size_MHz": 217, "highest_NQR_line_MHz": 109}, "Br6": {"Vzz_1e21_V_per_m2": 4.43, "asymmetry": 0.45, "Vzz_axis": "at 31° to its shortest bond (to Np)", "isotope": "79Br", "quadrupole_coupling_size_MHz": 33.1, "highest_NQR_line_MHz": 17.1}}}, "ground_state": {"method": "r²SCAN+rVV10", "program": "dft", "energy_above_hull_meV_per_atom": 5, "magnetic_order": "antiferromagnetic"}, "notes_on_the_results": {"notes": ["In 10²¹ V/m², Vzz comes out as −12.5 (asymmetry 0.45) at Np. That isn't given as a value, since the f shell may be partly filled, and this calculation can't be relied on for which of its orbitals are filled.", "By Löwdin's projections, Br1's p orbital along the axis of Vzz holds 1.95 electrons, and the two across it 1.71 each on average; Br4's p orbital along the axis of Vzz holds 1.95 electrons, and the two across it 1.71 each on average; Br5's p orbital along the axis of Vzz holds 1.95 electrons, and the two across it 1.71 each on average. These counts move charge from anions to cations, so they compare only between sites with like neighbours, and to about 0.03 electron. In our tests such counts followed large changes of a gradient, but not always those of about 10%.", "The gradients are those of the magnetic state, whose order, uneven filling of the orbitals or slight distortion can give a site a gradient or an asymmetry that the structure's symmetry forbids. Where it makes a site's atoms differ, the largest is given. Vzz runs from −28.9 to −27.2 at Br1, from −3.99 to −3.82 at Br3, from −29.1 to −27.4 at Br4 and from −29.1 to −27.5 at Br5. An NQR line leaves out the hyperfine field of that order, which would split it.", "The remaining notes are on the crystal's structure and ground state.", "The crystal's relaxation began in space group C2/m with 18 atoms in the primitive cell, and didn't keep that symmetry."]}, "run_times": {"this_property": ["r²SCAN+rVV10 single point with electric field gradients, 3 runs (72 atoms, 60 k-points, spin-polarised): 15 to 33 min each on 32 vCPUs (AMD EPYC), summing to 79 min.", "r²SCAN+rVV10 single point (72 atoms, 60 k-points, spin-polarised): 41 min on 32 vCPUs (AMD EPYC).", "Together these used 64 vCPU-hours."]}}